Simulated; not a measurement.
{"formula": "CaCeNb2O8", "space_group": "I-4", "property": "relaxed structure and formation energy", "method": {"name": "r²SCAN", "program": "dft", "known_error": "On oxides and halides in our tests, it missed measured formation enthalpies by 0.07 eV per atom and volumes by 1% on average. Its competing phases and elements may have used any of our builds. Put on one zero, their energies agreed within 0.13 meV per atom in nine of ten, but about one magnetic run in fifty ended in another state."}, "notes": ["A learned potential took the relaxation's first steps, and DFT finished it. No distortion of lower symmetry was looked for, except any that an order of spins or orbitals brings, so the crystal may be unstable against one.", "The hull is built from a list of measured and predicted phases of these elements, in the same method. Most of those were relaxed by a learned potential and then loosely by DFT, which in a few left the potential's cell as it was.", "In our tests the cohesive energies of 22 transition metals missed by 0.4 eV per atom on average, and a compound carries its elements' errors in proportion.", "A label such as Nb1 counts that element's sites, in the structure's order.", "The formation energy is relative to fcc Ca, fcc Ce, bcc Nb and O₂ molecules.", "Our list of phases has no other structure of this formula, so none was compared.", "The gap in r²SCAN is typically 20 to 30% too narrow, by our tests."], "values": {"formation_energy_eV_per_atom": -3.252, "energy_above_hull_meV_per_atom": 23, "cohesive_energy_eV_per_atom": 6.72, "band_gap_eV": 1.91, "gap_is_direct": false, "least_direct_gap_eV": 1.93, "density_g_per_cm3": 5.41, "volume_Å3_per_atom": 12.64, "magnetic_order": "none", "dimensions_of_bonding": 3, "is_polar": false, "nearest_neighbours_Å": {"Nb–O": 1.87, "Ce–O": 2.34, "Ca–O": 2.4}, "neighbours": {"Ca": "8 O (4 at 2.40 and 4 at 2.43 Å) [CaO₈ triangular dodecahedron]", "Ce": "8 O (4 at 2.34 and 4 at 2.37 Å) [CeO₈ triangular dodecahedron]", "Nb1": "4 O at 1.87 Å [NbO₄ tetrahedron, angles 107 to 114°]", "Nb2": "4 O at 1.87 Å [NbO₄ tetrahedron, angles 106 to 118°]", "O1": "1 Nb at 1.87 Å, 1 Ce at 2.37 Å and 1 Ca at 2.40 Å", "O2": "1 Nb at 1.87 Å, 1 Ce at 2.34 Å and 1 Ca at 2.43 Å"}, "shortest_distances_of_other_pairs_Å": {"Ca–Nb": 3.71, "Ce–Nb": 3.71, "Ca–Ce": 3.81, "Nb–Nb": 3.81}, "lowest_mixture_of_other_formulas": [{"formula": "CaNb2O6", "space_group": "Pbcn", "share_of_atoms": 0.75, "formation_energy_eV_per_atom": -3.127, "structure_is_from": "the Materials Project"}, {"formula": "CeO2", "space_group": "Fm-3m", "share_of_atoms": 0.25, "formation_energy_eV_per_atom": -3.718, "structure_is_from": "the Materials Project"}], "energy_above_that_mixture_meV_per_atom": 23}, "structure": {"cell": {"a": 5.241, "c": 11.044}, "sites": [["Ca", "2a", 0, 0, 0], ["Ce", "2c", 0, 0.5, 0.25], ["Nb", "2b", 0, 0, 0.5], ["Nb", "2d", 0, 0.5, 0.75], ["O", "8g", 0.1731, 0.2445, 0.4073], ["O", "8g", 0.1817, 0.7461, 0.8379]], "relaxed_in": "r²SCAN", "before_relaxation": {"source": "a calculated one from the Alexandria database", "space_group": "I-4", "cell": {"a": 5.302, "c": 11.198}, "sites": [["Ca", "2a", 0, 0, 0], ["Ce", "2c", 0, 0.5, 0.25], ["Nb", "2b", 0, 0, 0.5], ["Nb", "2d", 0, 0.5, 0.75], ["O", "8g", 0.1714, 0.2468, 0.4072], ["O", "8g", 0.1813, 0.7483, 0.8375]]}}, "notes_on_the_results": {"notes": ["Through its 8 O, Ca shares edges with 4 Ce, and corners with 8 Nb. Through its 8 O, Ce shares edges with 4 Ca, and corners with 8 Nb. Through its 4 O, each Nb shares corners with 4 Ca and 4 Ce.", "No moments survive from a start with parallel spins.", "The band gap is indirect, from a point near k = (0.33, 0.06, 1) to a point near k = (0.23, 0.36, 1). The least direct gap lies at a point near k = (0.35, 0.03, 1). Here k is in the reciprocal axes of the conventional cell."]}, "run_times": {"relaxation_and_ground_state": ["The learned potential PET-MAD, first guess at the structure, which DFT may not use (12 atoms): 9 s on 4 vCPUs (Intel Xeon).", "r²SCAN single point, 2 runs (12 atoms): 15 s (75 k-points, spin-polarised) and 20 s (245 k-points) on 4 vCPUs (Intel Xeon).", "r²SCAN relaxation (12 atoms, 75 k-points, 4 steps): 16 s on 4 vCPUs (Intel Xeon).", "r²SCAN single point with band energies, 3 runs (12 atoms, 75 k-points): from 13 s (bands at 15 k-points) to 23 s (bands at 82 k-points) on 4 vCPUs (Intel Xeon), summing to 52 s.", "Together these used 7.5 vCPU-minutes."]}}